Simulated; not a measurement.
{"formula": "Sc2V2C3", "space_group": "C2/m", "property": "Bader charges", "method": {"name": "r²SCAN, with Bader's analysis of the density", "program": "our DFT code", "known_error": "In our tests on over 100 crystals, our DFT code's and VASP's mean charges of an element differed by 0.01 e in the median, and by about 0.3 e at most, in perchlorates, where our DFT code's match a calculation with all the electrons."}, "notes": ["Sites are numbered by element in the order of the structure's list, and are given only where an element's atoms differ by 0.05 e or more.", "A Bader charge is not an oxidation state: in a salt it's usually smaller, and in an alloy it also counts how the atoms share the space.", "Our own script averages the atoms' charges, and gives any maximum of the density on a bond between two like atoms of a non-metal or metalloid to those atoms.", "Electrons between the atoms, as in an electride, count as an atom's unless the density has a maximum there."], "structure": {"cell": {"a": 10.756, "b": 3.155, "c": 5.338, "beta": 108.47}, "sites": [["Sc", "4i", 0.3886, 0, 0.159], ["V", "4i", 0.1511, 0, 0.3343], ["C", "2a", 0, 0, 0], ["C", "4i", 0.2499, 0, 0.73]], "relaxed_in": "r²SCAN", "starting_structure": "a calculated one from the Alexandria database"}, "values": {"mean_charges_e": {"Sc": 1.65, "V": 1.2, "C": -1.9}, "charges_of_unlike_sites_e": {"C1": -1.98, "C2": -1.86}, "mean_basin_volumes_Å3": {"Sc": 10.2, "V": 11.6, "C": 14.1}}, "ground_state": {"method": "r²SCAN", "program": "our DFT code", "energy_above_hull_meV_per_atom": 0, "magnetic_order": "none"}, "run_times": {"this_property": ["Our DFT code, r²SCAN single point with Bader charges (7 atoms, 1,024 k-points): 28 s on 4 vCPUs (AMD EPYC)."]}}